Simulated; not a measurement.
{"formula": "BaMnV2O8", "space_group": "P-3", "property": "Bader charges", "method": {"name": "r²SCAN+U (U = 1.7 eV on Mn and 1 eV on V), with Bader's analysis of the density", "program": "our DFT code", "known_error": "In our tests on over 100 crystals, our DFT code's and VASP's mean charges of an element differed by 0.01 e in the median, and by about 0.3 e at most, in perchlorates, where our DFT code's match a calculation with all the electrons."}, "notes": ["Sites are numbered by element in the order of the structure's list, and are given only where an element's atoms differ by 0.05 e or more.", "A Bader charge is not an oxidation state: in a salt it's usually smaller, and in an alloy it also counts how the atoms share the space.", "Our own script averages the atoms' charges, and gives any maximum of the density on a bond between two like atoms of a non-metal or metalloid to those atoms.", "The remaining notes are on the crystal's structure and ground state.", "In our tests on oxides, the gap in r²SCAN with a U missed measured ones by 0.5 eV on average, and was about as often too wide as too narrow.", "r²SCAN+U can choose the wrong magnetic order, or give one to a crystal that really has none."], "caution": "The crystal's structure or ground state is in some doubt; see the notes after the results.", "values": {"mean_charges_e": {"Ba": 1.69, "Mn": 2.1, "V": 2.28, "O": -1.04}, "charges_of_unlike_sites_e": {"O1": -1.0, "O2": -1.06}, "mean_basin_volumes_Å3": {"Ba": 23.9, "Mn": 6.5, "V": 7.6, "O": 15.3}}, "structure": {"cell": {"a": 5.183, "c": 7.239}, "sites": [["Ba", "1a", 0, 0, 0], ["Mn", "1b", 0, 0, 0.5], ["V", "2d", "1/3", "2/3", 0.2813], ["O", "2d", "1/3", "2/3", 0.0528], ["O", "6g", 0.0571, 0.3134, 0.344]], "relaxed_in": "r²SCAN+U (U = 1.7 eV on Mn and 1 eV on V)", "starting_structure": "a calculated one from the Alexandria database"}, "ground_state": {"method": "r²SCAN+U", "program": "our DFT code", "energy_above_hull_meV_per_atom": 5, "magnetic_order": "ferromagnetic", "kind_of_order_is_decided_in_this_method": false}, "notes_on_the_results": {"notes": ["The remaining notes are on the crystal's structure and ground state.", "The magnetic order is undecided, since the lowest states are too close to rank with confidence."]}, "run_times": {"this_property": ["Our DFT code, r²SCAN+U single point with Bader charges (12 atoms, 288 k-points, spin-polarised): 22 s on 16 vCPUs (AMD EPYC)."]}}